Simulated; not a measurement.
{"material": "amorphous P₁₅Si₅Te₅₀S₃₀", "nominal_atomic_percent": {"P": 15.0, "S": 30.0, "Si": 5.0, "Te": 50.0}, "how_its_cells_were_made": "A learned potential (a NEP) cooled 6 melts of about 100 atoms (starting temperature 1200 K) at 0.7 K/ps, under 0.3 GPa, and another, PET-MAD, annealed them. VASP, in r²SCAN+rVV10 without spin, then relaxed each glass's atoms and volume at 0 K. The melts were cooled under a load, which was chosen to bring six trial glasses near their measured densities. So fast a quench leaves more disorder than a real glass has, and the composition may really crystallise or unmix.", "caution": "Some of these results are doubtful; see the notes after them.", "cell": "Number 6 of 6. One cell's values scatter about the glass's.", "atoms_in_the_cell": {"P": 16, "S": 31, "Si": 5, "Te": 52}, "structure": {"method": "A learned potential's quench, last relaxed in r²SCAN+rVV10 by our DFT code.", "cubic_cell_side_angstrom": 14.855, "positions_angstrom": {"P": [[0.76, 2.76, 11.13], [12.28, 1.04, 2.22], [4.87, 12.42, 9.56], [13.72, 5.11, 5.21], [11.14, 12.25, 0.33], [0.67, 6.53, 12.37], [1.79, 4.74, 13.16], [4.3, 0.53, 6.25], [11.5, 5.0, 4.64], [11.3, 10.06, 0.61], [4.46, 3.94, 7.04], [13.69, 13.85, 0.45], [9.38, 0.69, 3.64], [14.29, 14.81, 2.45], [7.01, 12.91, 12.11], [8.04, 10.98, 14.47]], "S": [[7.8, 14.1, 3.78], [10.62, 6.35, 5.94], [14.82, 3.9, 4.06], [12.2, 0.61, 0.14], [5.09, 11.16, 7.93], [7.68, 2.28, 9.83], [1.65, 0.89, 11.19], [6.98, 12.77, 9.99], [11.54, 12.64, 13.11], [2.55, 4.05, 11.32], [8.69, 1.58, 1.81], [3.37, 1.46, 14.39], [9.37, 9.35, 0.01], [3.83, 2.59, 5.59], [5.08, 0.66, 10.91], [0.58, 1.64, 1.73], [3.06, 0.04, 7.81], [1.97, 7.82, 11.58], [9.63, 1.87, 5.13], [5.21, 1.5, 2.61], [0.35, 14.35, 13.91], [6.17, 0.66, 7.29], [8.35, 14.63, 12.3], [6.2, 14.11, 0.51], [8.43, 11.32, 12.37], [11.06, 14.34, 3.13], [6.38, 4.48, 6.81], [4.21, 3.1, 8.94], [2.85, 13.8, 1.5], [9.07, 12.53, 0.6], [0.31, 3.23, 13.24]], "Si": [[5.77, 1.65, 9.14], [4.41, 0.31, 1.01], [1.71, 0.42, 0.41], [7.0, 1.3, 11.62], [6.96, 0.37, 2.15]], "Te": [[14.46, 7.5, 4.88], [3.14, 4.64, 1.78], [13.03, 8.49, 7.09], [2.76, 5.74, 7.13], [1.29, 11.0, 8.46], [14.55, 7.45, 14.46], [4.15, 10.95, 11.5], [2.01, 12.71, 4.64], [10.45, 3.49, 12.28], [10.33, 12.87, 9.47], [11.03, 10.32, 3.16], [11.47, 3.9, 7.96], [12.21, 5.46, 13.39], [11.99, 6.38, 2.55], [0.05, 8.52, 9.08], [4.86, 6.84, 1.92], [8.15, 6.43, 12.35], [6.76, 2.77, 13.63], [5.85, 4.91, 12.16], [0.01, 11.06, 1.16], [11.41, 1.29, 8.85], [0.89, 14.21, 6.62], [1.49, 10.05, 5.44], [14.17, 4.48, 7.59], [3.94, 7.84, 14.34], [7.59, 5.15, 3.76], [7.03, 9.32, 2.68], [9.16, 13.24, 7.05], [7.27, 9.86, 8.51], [1.31, 12.23, 10.99], [12.34, 1.47, 11.44], [2.24, 9.88, 2.31], [12.93, 12.1, 8.63], [8.7, 7.64, 4.41], [9.78, 5.68, 10.18], [10.99, 8.68, 11.61], [8.04, 5.5, 1.09], [5.95, 8.78, 11.29], [8.8, 10.69, 6.15], [10.67, 4.49, 1.01], [10.02, 8.42, 8.98], [14.61, 14.42, 10.05], [13.67, 5.8, 10.85], [13.49, 11.62, 3.66], [6.52, 7.23, 7.49], [3.81, 10.5, 0.09], [0.48, 5.47, 1.87], [5.33, 10.66, 4.34], [4.41, 7.15, 9.39], [12.75, 13.28, 6.13], [3.99, 8.59, 5.6], [12.71, 10.74, 12.06]]}}, "density": {"method": "The volume that VASP's r²SCAN+rVV10 gave after the learned potential's quench.", "known_error": "It was about 4% under the measured density in 32 chalcogenide glasses and films.", "g_per_cm3": 4.19}, "thermal_conductivity": {"method": "Calculated by the harmonic theory of Allen and Feldman, in r²SCAN+rVV10 without spin, by our plane-wave PAW DFT code. That relaxed the cell's atoms again at its volume, to 0.003 eV/Å, and found its force constants by perturbation theory, at 300 eV and Γ. They were interpolated to 4×4×4 wavevectors. The long-ranged forces of the Born charges are left out in this cell, where the filled and empty levels at that k-point, which may be a defect's, lie within 0.5 eV, and the levels there are smeared by 0.05 eV. A mode's diffusivity sums its couplings to the others by the heat flux, and we gave that sum's delta function a Gaussian's standard deviation of 0.41 meV, which is four spacings of the lower half of the modes. The modes have Bose–Einstein statistics, and the structure is frozen at every temperature. Anharmonicity, the long free paths of sound waves, any electrons' heat and a film's interfaces are left out.", "known_error": "It usually reads low, and it failed its check on changes. For about 35 chalcogenide glasses and films at room temperature, it gave a median of about 0.75 of the measured value, and 0.6 to 1.15 for eight in ten. Most bulk selenides read about 0.7, as did Ge₂Sb₂Te₅, the best-measured film, while one laboratory's films and two Te-rich glasses mostly read high. It followed the changes among bulk Ge–Ga–Se glasses, but among like tellurides it did worse than assuming none. Other temperatures are unchecked, and many such glasses soften or crystallise below 600 K.", "at_300_k_w_per_m_k": 0.154, "along_x_y_and_z_at_300_k_w_per_m_k": [0.216, 0.12, 0.126], "by_temperature_w_per_m_k": {"100 K": 0.137, "150 K": 0.146, "200 K": 0.15, "250 K": 0.153, "300 K": 0.154, "400 K": 0.155, "500 K": 0.156, "600 K": 0.157}}, "notes_on_the_results": {"caution": ["Some or all of this glass's cells have partly unmixed, into domains about as wide as a cell. So the values can depend on the cell's size, and needn't be a uniform glass's. "]}, "run_times": ["r²SCAN+rVV10 relaxation, perturbation theory and Allen–Feldman sums in our DFT code (104 atoms): 928 s on 16 vCPUs (AMD EPYC)."]}